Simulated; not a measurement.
{"material": "amorphous In₀.₇Ca₀.₃O₁.₃₅ on 4H-SiC", "family": "amorphous insulators on GaN and silicon carbide", "design": {"channel": "4H-SiC", "host": "In", "guest": "Ca", "share": 0.3, "nitrogen": 0}, "what": "one periodic stack of amorphous In₀.₇Ca₀.₃O₁.₃₅ and 4H-SiC(0001), with two interfaces", "formula": "Ca14In32C120H24O74Si120", "method": "Quenched from the melt with the learned potential PET-MAD, and partly relaxed in r²SCAN with the channel's inner planes held. The barriers use this stack's line-up, HSE06 edges for the channel, and dielectric-dependent PBE0 edges for the vibrating glass. The channel is two mirrored halves, whose backs are capped with hydrogen and face each other across a gap.", "check_against_measurements": {"summary": "Barriers for holes were compared with 18 photoemission values from three groups, mostly of simple oxides on GaN. A change of insulator within one group's values was 0.63 eV off, against 1.03 eV for predicting no change, but among the metal oxides alone it was hardly better than predicting no change. Barriers for electrons failed the same check (1.6 eV off, no better than no change), and oxynitrides, the interface's own dipole and the other properties are unchecked.", "properties": {"barrier for holes": {"bar": "missed, with an error in a change of 0.63 eV, where 0.5 was allowed and predicting no change gives 1.03", "least_change_taken_as_resolved": "0.65 eV"}}, "failed": {"barrier for electrons": "an error in a change of 1.63 eV, against a bar of 0.50 and 1.60 for predicting no change"}}, "known_limit": "Against 12 measured cases on GaN and SiC, ten of this method's conduction edges were within about 0.8 eV, as often high as low. MgO's was about 3 eV too low, and that of an oxide of Al and Ti 1.5 eV too high. So a change in the barrier for electrons between insulators was no better than predicting none.", "caveats": ["By our own rule, a cell is partly crystallised if its cations' strongest Bragg peak is over half a perfect crystal's. Glassy ones have 0.15 to 0.4 of it, and some lie between.", "The hybrid's gaps of these glasses can miss those of real films by about 2 eV either way. Silica's is 9.9 eV against a measured 8.9 (Afanas'ev and Stesmans, 2000), and MgO's barriers on GaN are 2.3 eV for holes and 0.1 for electrons, against a measured 1.2 and 2.8 (Supardan and colleagues, 2019)."], "quench_ps": 13.8, "partly_crystallised": false, "strongest_bragg_peak_of_the_cations": 0.37, "barriers_ev": {"electrons": null, "holes": null}, "r2scan_gap_at_one_k_point_ev": 0.083, "largest_force_left_ev_angstrom": 0.058, "structure_from_learned_potential": {"lattice_angstrom": [[9.228, 5.328, 0.0], [-9.228, 5.328, 0.0], [0.0, 0.0, 47.366]], "sites_fractional": [["Si", 0.0002, 0.5008, 0.5807], ["Si", 0.166, 0.8379, 0.5799], ["Si", 0.0015, 0.0023, 0.5787], ["Si", 0.1741, 0.3366, 0.58], ["Si", 0.333, 0.6684, 0.5797], ["Si", 0.3348, 0.1668, 0.5787], ["Si", 0.5028, 0.5076, 0.5776], ["Si", 0.668, 0.8361, 0.5771], ["Si", 0.4983, 0.9966, 0.5786], ["Si", 0.6644, 0.3337, 0.578], ["Si", 0.8335, 0.6675, 0.5787], ["Si", 0.8332, 0.1663, 0.5788], ["C", 0.1656, 0.6689, 0.5666], ["C", 0.3339, 0.0005, 0.5655], ["C", 0.1686, 0.1677, 0.5655], ["C", 0.3341, 0.5036, 0.5651], ["C", 0.4995, 0.8327, 0.5649], ["C", 0.4992, 0.3357, 0.5652], ["C", 0.6704, 0.6705, 0.5644], ["C", 0.8356, 0.0024, 0.5649], ["C", 0.6654, 0.1661, 0.5655], ["C", 0.8336, 0.5004, 0.566], ["C", 0.9995, 0.8344, 0.5654], ["C", 0.0026, 0.3346, 0.5667], ["Si", 0.1663, 0.6669, 0.5263], ["Si", 0.3332, 0.9998, 0.5257], ["Si", 0.1669, 0.1669, 0.5258], ["Si", 0.3329, 0.5006, 0.5257], ["Si", 0.4994, 0.8328, 0.5254], ["Si", 0.4995, 0.3335, 0.5255], ["Si", 0.6675, 0.6673, 0.5251], ["Si", 0.8341, 0.0006, 0.5254], ["Si", 0.6663, 0.1664, 0.5257], ["Si", 0.8337, 0.5002, 0.5259], ["Si", 0.9999, 0.8334, 0.5257], ["Si", 0.0008, 0.3339, 0.5263], ["C", 0.1667, 0.5, 0.5122], ["C", 0.3333, 0.8333, 0.5122], ["C", 0.1667, 1.0, 0.5122], ["C", 0.3333, 0.3333, 0.5122], ["C", 0.5, 0.6667, 0.5122], ["C", 0.5, 0.1667, 0.5122], ["C", 0.6667, 0.5, 0.5122], ["C", 0.8333, 0.8333, 0.5122], ["C", 0.6667, 1.0, 0.5122], ["C", 0.8333, 0.3333, 0.5122], ["C", 0.0, 0.6667, 0.5122], ["C", 0.0, 0.1667, 0.5122], ["Si", 0.1667, 0.5, 0.4722], ["Si", 0.3333, 0.8333, 0.4722], ["Si", 0.1667, 1.0, 0.4722], ["Si", 0.3333, 0.3333, 0.4722], ["Si", 0.5, 0.6667, 0.4722], ["Si", 0.5, 0.1667, 0.4722], ["Si", 0.6667, 0.5, 0.4722], ["Si", 0.8333, 0.8333, 0.4722], ["Si", 0.6667, 1.0, 0.4722], ["Si", 0.8333, 0.3333, 0.4722], ["Si", 0.0, 0.6667, 0.4722], ["Si", 0.0, 0.1667, 0.4722], ["C", 0.1667, 0.6667, 0.4589], ["C", 0.3333, 0.0, 0.4589], ["C", 0.1667, 0.1667, 0.4589], ["C", 0.3333, 0.5, 0.4589], ["C", 0.5, 0.8333, 0.4589], ["C", 0.5, 0.3333, 0.4589], ["C", 0.6667, 0.6667, 0.4589], ["C", 0.8333, 0.0, 0.4589], ["C", 0.6667, 0.1667, 0.4589], ["C", 0.8333, 0.5, 0.4589], ["C", 0.0, 0.8333, 0.4589], ["C", 0.0, 0.3333, 0.4589], ["Si", 0.1667, 0.6667, 0.4191], ["Si", 0.3333, 0.0, 0.4191], ["Si", 0.1667, 0.1667, 0.4191], ["Si", 0.3333, 0.5, 0.4191], ["Si", 0.5, 0.8333, 0.4191], ["Si", 0.5, 0.3333, 0.4191], ["Si", 0.6667, 0.6667, 0.4191], ["Si", 0.8333, 0.0, 0.4191], ["Si", 0.6667, 0.1667, 0.4191], ["Si", 0.8333, 0.5, 0.4191], ["Si", 0.0, 0.8333, 0.4191], ["Si", 0.0, 0.3333, 0.4191], ["C", 1.0, 0.5, 0.4059], ["C", 0.1667, 0.8333, 0.4059], ["C", 0.0, 0.0, 0.4059], ["C", 0.1667, 0.3333, 0.4059], ["C", 0.3333, 0.6667, 0.4059], ["C", 0.3333, 0.1667, 0.4059], ["C", 0.5, 0.5, 0.4059], ["C", 0.6667, 0.8333, 0.4059], ["C", 0.5, 1.0, 0.4059], ["C", 0.6667, 0.3333, 0.4059], ["C", 0.8333, 0.6667, 0.4059], ["C", 0.8333, 0.1667, 0.4059], ["Si", 1.0, 0.5, 0.3659], ["Si", 0.1667, 0.8333, 0.3659], ["Si", 0.0, 0.0, 0.3659], ["Si", 0.1667, 0.3333, 0.3659], ["Si", 0.3333, 0.6667, 0.3659], ["Si", 0.3333, 0.1667, 0.3659], ["Si", 0.5, 0.5, 0.3659], ["Si", 0.6667, 0.8333, 0.3659], ["Si", 0.5, 1.0, 0.3659], ["Si", 0.6667, 0.3333, 0.3659], ["Si", 0.8333, 0.6667, 0.3659], ["Si", 0.8333, 0.1667, 0.3659], ["C", 0.1667, 0.6667, 0.3526], ["C", 0.3333, 0.0, 0.3526], ["C", 0.1667, 0.1667, 0.3526], ["C", 0.3333, 0.5, 0.3526], ["C", 0.5, 0.8333, 0.3526], ["C", 0.5, 0.3333, 0.3526], ["C", 0.6667, 0.6667, 0.3526], ["C", 0.8333, 0.0, 0.3526], ["C", 0.6667, 0.1667, 0.3526], ["C", 0.8333, 0.5, 0.3526], ["C", 0.0, 0.8333, 0.3526], ["C", 0.0, 0.3333, 0.3526], ["H", 0.1667, 0.6667, 0.33], ["H", 0.3333, 0.0, 0.33], ["H", 0.1667, 0.1667, 0.33], ["H", 0.3333, 0.5, 0.33], ["H", 0.5, 0.8333, 0.33], ["H", 0.5, 0.3333, 0.33], ["H", 0.6667, 0.6667, 0.33], ["H", 0.8333, 0.0, 0.33], ["H", 0.6667, 0.1667, 0.33], ["H", 0.8333, 0.5, 0.33], ["H", 0.0, 0.8333, 0.33], ["H", 0.0, 0.3333, 0.33], ["Si", 0.0016, 0.4994, 0.9995], ["Si", 0.1684, 0.8361, 0.9988], ["Si", 0.9974, 0.0001, 0.0005], ["Si", 0.1661, 0.3318, 0.9986], ["Si", 0.337, 0.6666, 0.9986], ["Si", 0.3314, 0.1648, 0.9995], ["Si", 0.4986, 0.495, 0.9978], ["Si", 0.6673, 0.8337, 0.9987], ["Si", 0.5025, 0.0036, 0.9987], ["Si", 0.6661, 0.3309, 0.0016], ["Si", 0.8363, 0.6683, 0.9988], ["Si", 0.8323, 0.1664, 0.0014], ["C", 0.1683, 0.6678, 0.012], ["C", 0.3335, 0.0, 0.013], ["C", 0.1657, 0.1663, 0.013], ["C", 0.3336, 0.4985, 0.0122], ["C", 0.5012, 0.834, 0.0124], ["C", 0.4981, 0.331, 0.0132], ["C", 0.666, 0.6652, 0.0119], ["C", 0.8318, 0.9991, 0.0135], ["C", 0.6673, 0.1662, 0.0145], ["C", 0.8353, 0.5008, 0.013], ["C", 0.0017, 0.8348, 0.013], ["C", 0.001, 0.3336, 0.0133], ["Si", 0.1671, 0.6671, 0.0524], ["Si", 0.3333, 0.9999, 0.0527], ["Si", 0.1667, 0.1668, 0.0528], ["Si", 0.3337, 0.4998, 0.0523], ["Si", 0.5002, 0.8333, 0.0524], ["Si", 0.4992, 0.333, 0.0529], ["Si", 0.6662, 0.6662, 0.0522], ["Si", 0.8327, 0.9994, 0.0532], ["Si", 0.6664, 0.1662, 0.0535], ["Si", 0.834, 0.5005, 0.0529], ["Si", 0.0005, 0.8336, 0.0528], ["Si", 0.0005, 0.3338, 0.053], ["C", 0.1667, 0.5, 0.0663], ["C", 0.3333, 0.8333, 0.0663], ["C", 0.1667, 1.0, 0.0663], ["C", 0.3333, 0.3333, 0.0663], ["C", 0.5, 0.6667, 0.0663], ["C", 0.5, 0.1667, 0.0663], ["C", 0.6667, 0.5, 0.0663], ["C", 0.8333, 0.8333, 0.0663], ["C", 0.6667, 1.0, 0.0663], ["C", 0.8333, 0.3333, 0.0663], ["C", 0.0, 0.6667, 0.0663], ["C", 0.0, 0.1667, 0.0663], ["Si", 0.1667, 0.5, 0.1063], ["Si", 0.3333, 0.8333, 0.1063], ["Si", 0.1667, 1.0, 0.1063], ["Si", 0.3333, 0.3333, 0.1063], ["Si", 0.5, 0.6667, 0.1063], ["Si", 0.5, 0.1667, 0.1063], ["Si", 0.6667, 0.5, 0.1063], ["Si", 0.8333, 0.8333, 0.1063], ["Si", 0.6667, 1.0, 0.1063], ["Si", 0.8333, 0.3333, 0.1063], ["Si", 0.0, 0.6667, 0.1063], ["Si", 0.0, 0.1667, 0.1063], ["C", 0.1667, 0.6667, 0.1196], ["C", 0.3333, 0.0, 0.1196], ["C", 0.1667, 0.1667, 0.1196], ["C", 0.3333, 0.5, 0.1196], ["C", 0.5, 0.8333, 0.1196], ["C", 0.5, 0.3333, 0.1196], ["C", 0.6667, 0.6667, 0.1196], ["C", 0.8333, 0.0, 0.1196], ["C", 0.6667, 0.1667, 0.1196], ["C", 0.8333, 0.5, 0.1196], ["C", 0.0, 0.8333, 0.1196], ["C", 0.0, 0.3333, 0.1196], ["Si", 0.1667, 0.6667, 0.1595], ["Si", 0.3333, 0.0, 0.1595], ["Si", 0.1667, 0.1667, 0.1595], ["Si", 0.3333, 0.5, 0.1595], ["Si", 0.5, 0.8333, 0.1595], ["Si", 0.5, 0.3333, 0.1595], ["Si", 0.6667, 0.6667, 0.1595], ["Si", 0.8333, 0.0, 0.1595], ["Si", 0.6667, 0.1667, 0.1595], ["Si", 0.8333, 0.5, 0.1595], ["Si", 0.0, 0.8333, 0.1595], ["Si", 0.0, 0.3333, 0.1595], ["C", 1.0, 0.5, 0.1726], ["C", 0.1667, 0.8333, 0.1726], ["C", 0.0, 0.0, 0.1726], ["C", 0.1667, 0.3333, 0.1726], ["C", 0.3333, 0.6667, 0.1726], ["C", 0.3333, 0.1667, 0.1726], ["C", 0.5, 0.5, 0.1726], ["C", 0.6667, 0.8333, 0.1726], ["C", 0.5, 1.0, 0.1726], ["C", 0.6667, 0.3333, 0.1726], ["C", 0.8333, 0.6667, 0.1726], ["C", 0.8333, 0.1667, 0.1726], ["Si", 1.0, 0.5, 0.2126], ["Si", 0.1667, 0.8333, 0.2126], ["Si", 0.0, 0.0, 0.2126], ["Si", 0.1667, 0.3333, 0.2126], ["Si", 0.3333, 0.6667, 0.2126], ["Si", 0.3333, 0.1667, 0.2126], ["Si", 0.5, 0.5, 0.2126], ["Si", 0.6667, 0.8333, 0.2126], ["Si", 0.5, 1.0, 0.2126], ["Si", 0.6667, 0.3333, 0.2126], ["Si", 0.8333, 0.6667, 0.2126], ["Si", 0.8333, 0.1667, 0.2126], ["C", 0.1667, 0.6667, 0.2259], ["C", 0.3333, 0.0, 0.2259], ["C", 0.1667, 0.1667, 0.2259], ["C", 0.3333, 0.5, 0.2259], ["C", 0.5, 0.8333, 0.2259], ["C", 0.5, 0.3333, 0.2259], ["C", 0.6667, 0.6667, 0.2259], ["C", 0.8333, 0.0, 0.2259], ["C", 0.6667, 0.1667, 0.2259], ["C", 0.8333, 0.5, 0.2259], ["C", 0.0, 0.8333, 0.2259], ["C", 0.0, 0.3333, 0.2259], ["H", 0.1667, 0.6667, 0.2485], ["H", 0.3333, 0.0, 0.2485], ["H", 0.1667, 0.1667, 0.2485], ["H", 0.3333, 0.5, 0.2485], ["H", 0.5, 0.8333, 0.2485], ["H", 0.5, 0.3333, 0.2485], ["H", 0.6667, 0.6667, 0.2485], ["H", 0.8333, 0.0, 0.2485], ["H", 0.6667, 0.1667, 0.2485], ["H", 0.8333, 0.5, 0.2485], ["H", 0.0, 0.8333, 0.2485], ["H", 0.0, 0.3333, 0.2485], ["In", 0.8243, 0.0162, 0.9381], ["In", 0.0484, 0.1969, 0.8852], ["Ca", 0.6669, 0.6549, 0.939], ["O", 0.3237, 0.1623, 0.9647], ["O", 0.9882, 0.0035, 0.9657], ["Ca", 0.1538, 0.6923, 0.6446], ["In", 0.055, 0.9015, 0.8738], ["O", 0.6301, 0.7947, 0.834], ["Ca", 0.0244, 0.8044, 0.7022], ["O", 0.8226, 0.9308, 0.7891], ["O", 0.0694, 0.5839, 0.8183], ["O", 0.1124, 0.0735, 0.7315], ["O", 0.7807, 0.0377, 0.738], ["O", 0.9825, 0.0033, 0.909], ["In", 0.7365, 0.6892, 0.8164], ["O", 0.8893, 0.1485, 0.8523], ["O", 0.332, 0.6772, 0.6142], ["O", 0.6718, 0.842, 0.6116], ["O", 0.9978, 0.2633, 0.689], ["O", 0.2361, 0.9121, 0.6767], ["O", 0.3405, 0.6663, 0.9641], ["In", 0.2098, 0.4878, 0.9368], ["O", 0.2234, 0.8759, 0.8498], ["O", 0.9451, 0.6182, 0.6728], ["O", 0.8256, 0.16, 0.6133], ["O", 0.1999, 0.8784, 0.7742], ["O", 0.3378, 0.165, 0.6135], ["In", 0.1712, 0.0146, 0.6436], ["O", 0.9039, 0.2458, 0.911], ["In", 0.7805, 0.4923, 0.6443], ["O", 0.2404, 0.9644, 0.9056], ["In", 0.2965, 0.0976, 0.7564], ["In", 0.6616, 0.4809, 0.7561], ["O", 0.7734, 0.5292, 0.7945], ["In", 0.8265, 0.83, 0.6379], ["O", 0.0955, 0.6121, 0.7261], ["In", 0.1513, 0.014, 0.9404], ["In", 0.4167, 0.9244, 0.696], ["O", 0.5789, 0.6371, 0.8941], ["Ca", 0.0024, 0.6631, 0.9336], ["O", 0.2427, 0.3782, 0.8993], ["In", 0.2729, 0.21, 0.8245], ["O", 0.5567, 0.209, 0.8931], ["O", 0.5149, 0.5281, 0.6114], ["Ca", 0.5635, 0.5876, 0.6952], ["O", 0.7566, 0.4651, 0.9205], ["Ca", 0.0149, 0.511, 0.7698], ["O", 0.8098, 0.3722, 0.855], ["O", 0.4523, 0.316, 0.7612], ["O", 0.3655, 0.6626, 0.8579], ["Ca", 0.5058, 0.2963, 0.9354], ["O", 0.1597, 0.3244, 0.9642], ["O", 0.4975, 0.9846, 0.6133], ["Ca", 0.8998, 0.4161, 0.7016], ["Ca", 0.3704, 0.8555, 0.9353], ["Ca", 0.983, 0.3443, 0.8228], ["O", 0.7979, 0.3161, 0.6612], ["In", 0.1667, 0.2358, 0.7012], ["O", 0.9741, 0.939, 0.6705], ["In", 0.506, 0.7987, 0.6415], ["O", 0.6626, 0.3215, 0.9676], ["O", 0.7676, 0.3603, 0.7429], ["O", 0.2562, 0.2145, 0.6652], ["O", 0.5573, 0.6273, 0.7855], ["O", 0.8302, 0.1673, 0.9666], ["Ca", 0.1441, 0.6454, 0.8682], ["In", 0.731, 0.1722, 0.8806], ["In", 0.9804, 0.1023, 0.7651], ["O", 0.1929, 0.3403, 0.6141], ["O", 0.1706, 0.1229, 0.8617], ["In", 0.4017, 0.0554, 0.8671], ["O", 0.6154, 0.4981, 0.8462], ["In", 0.4038, 0.358, 0.6371], ["O", 0.7141, 0.6718, 0.7332], ["O", 0.4618, 0.7854, 0.7272], ["O", 0.997, 0.5007, 0.6153], ["In", 0.4082, 0.4873, 0.8692], ["O", 0.6621, 0.7826, 0.6675], ["O", 0.3367, 0.705, 0.6739], ["O", 0.0042, 0.4941, 0.9642], ["O", 0.5622, 0.9311, 0.7821], ["O", 0.8317, 0.6664, 0.6139], ["O", 0.849, 0.6767, 0.9648], ["In", 0.6554, 0.8132, 0.7573], ["O", 0.6552, 0.3288, 0.6127], ["In", 0.7127, 0.0116, 0.8188], ["O", 0.5063, 0.0139, 0.9651], ["In", 0.8233, 0.3301, 0.9424], ["O", 0.1694, 0.843, 0.9636], ["In", 0.1003, 0.7893, 0.8129], ["O", 0.4978, 0.4814, 0.9635], ["O", 0.164, 0.8527, 0.6142], ["In", 0.2677, 0.597, 0.7125], ["In", 0.6629, 0.3419, 0.8216], ["O", 0.5849, 0.4482, 0.6642], ["O", 0.4461, 0.0366, 0.7371], ["O", 0.0446, 0.3166, 0.7745], ["O", 0.3235, 0.4408, 0.718], ["Ca", 0.8049, 0.0139, 0.6905], ["In", 0.4121, 0.6543, 0.8147], ["O", 0.448, 0.1803, 0.8283], ["In", 0.3599, 0.8305, 0.7625], ["O", 0.0007, 0.9993, 0.6134], ["Ca", 0.0072, 0.3153, 0.6404], ["O", 0.5718, 0.0037, 0.8537], ["O", 0.9587, 0.6889, 0.8863], ["In", 0.7548, 0.5095, 0.8788], ["O", 0.5928, 0.9992, 0.6692], ["O", 0.2864, 0.6236, 0.7785], ["O", 0.1886, 0.6359, 0.9134], ["O", 0.1798, 0.1484, 0.7861], ["O", 0.3032, 0.4195, 0.8276], ["O", 0.6777, 0.8399, 0.9639], ["Ca", 0.3029, 0.4135, 0.7695], ["O", 0.6551, 0.9673, 0.9079], ["In", 0.651, 0.1554, 0.6365], ["In", 0.6727, 0.1432, 0.7576], ["In", 0.572, 0.8182, 0.8759], ["O", 0.7493, 0.2172, 0.8003], ["O", 0.9441, 0.8171, 0.8324]]}, "structure_after_r2scan": {"lattice_angstrom": [[9.228, 5.328, 0.0], [-9.228, 5.328, 0.0], [0.0, 0.0, 47.366]], "sites_fractional": [["Si", 0.9984, 0.5, 0.5805], ["Si", 0.1651, 0.8374, 0.5794], ["Si", 0.0007, 0.0015, 0.5784], ["Si", 0.1739, 0.335, 0.5801], ["Si", 0.3315, 0.6668, 0.5794], ["Si", 0.3343, 0.1657, 0.5782], ["Si", 0.5021, 0.5078, 0.5778], ["Si", 0.6675, 0.8353, 0.5768], ["Si", 0.4971, 0.9951, 0.5784], ["Si", 0.6631, 0.3331, 0.5779], ["Si", 0.8329, 0.6669, 0.5785], ["Si", 0.8323, 0.1649, 0.5789], ["C", 0.1644, 0.6679, 0.5668], ["C", 0.3334, 0.9995, 0.5654], ["C", 0.1679, 0.1666, 0.5656], ["C", 0.3333, 0.5025, 0.5652], ["C", 0.4984, 0.8314, 0.565], ["C", 0.4986, 0.3357, 0.5654], ["C", 0.6696, 0.6698, 0.5646], ["C", 0.8348, 0.0017, 0.5649], ["C", 0.6646, 0.1655, 0.5658], ["C", 0.8324, 0.4995, 0.5661], ["C", 0.9987, 0.8337, 0.5654], ["C", 0.0021, 0.3338, 0.5671], ["Si", 0.1661, 0.6667, 0.5262], ["Si", 0.3332, 0.9997, 0.5255], ["Si", 0.1668, 0.1668, 0.5257], ["Si", 0.3329, 0.5004, 0.5256], ["Si", 0.4993, 0.8326, 0.5253], ["Si", 0.4993, 0.3336, 0.5254], ["Si", 0.6674, 0.6672, 0.5251], ["Si", 0.834, 0.0005, 0.5252], ["Si", 0.6662, 0.1662, 0.5256], ["Si", 0.8335, 0.5001, 0.5257], ["Si", 0.9997, 0.8332, 0.5255], ["Si", 0.0008, 0.3336, 0.5263], ["C", 0.1667, 0.5, 0.5122], ["C", 0.3333, 0.8333, 0.5122], ["C", 0.1667, 1.0, 0.5122], ["C", 0.3333, 0.3333, 0.5122], ["C", 0.5, 0.6667, 0.5122], ["C", 0.5, 0.1667, 0.5122], ["C", 0.6667, 0.5, 0.5122], ["C", 0.8333, 0.8333, 0.5122], ["C", 0.6667, 1.0, 0.5122], ["C", 0.8333, 0.3333, 0.5122], ["C", 0.0, 0.6667, 0.5122], ["C", 0.0, 0.1667, 0.5122], ["Si", 0.1667, 0.5, 0.4722], ["Si", 0.3333, 0.8333, 0.4722], ["Si", 0.1667, 1.0, 0.4722], ["Si", 0.3333, 0.3333, 0.4722], ["Si", 0.5, 0.6667, 0.4722], ["Si", 0.5, 0.1667, 0.4722], ["Si", 0.6667, 0.5, 0.4722], ["Si", 0.8333, 0.8333, 0.4722], ["Si", 0.6667, 1.0, 0.4722], ["Si", 0.8333, 0.3333, 0.4722], ["Si", 0.0, 0.6667, 0.4722], ["Si", 0.0, 0.1667, 0.4722], ["C", 0.1667, 0.6667, 0.4589], ["C", 0.3333, 0.0, 0.4589], ["C", 0.1667, 0.1667, 0.4589], ["C", 0.3333, 0.5, 0.4589], ["C", 0.5, 0.8333, 0.4589], ["C", 0.5, 0.3333, 0.4589], ["C", 0.6667, 0.6667, 0.4589], ["C", 0.8333, 0.0, 0.4589], ["C", 0.6667, 0.1667, 0.4589], ["C", 0.8333, 0.5, 0.4589], ["C", 0.0, 0.8333, 0.4589], ["C", 0.0, 0.3333, 0.4589], ["Si", 0.1667, 0.6667, 0.4191], ["Si", 0.3333, 0.0, 0.4191], ["Si", 0.1667, 0.1667, 0.4191], ["Si", 0.3333, 0.5, 0.4191], ["Si", 0.5, 0.8333, 0.4191], ["Si", 0.5, 0.3333, 0.4191], ["Si", 0.6667, 0.6667, 0.4191], ["Si", 0.8333, 0.0, 0.4191], ["Si", 0.6667, 0.1667, 0.4191], ["Si", 0.8333, 0.5, 0.4191], ["Si", 0.0, 0.8333, 0.4191], ["Si", 0.0, 0.3333, 0.4191], ["C", 1.0, 0.5, 0.4059], ["C", 0.1667, 0.8333, 0.4059], ["C", 0.0, 0.0, 0.4059], ["C", 0.1667, 0.3333, 0.4059], ["C", 0.3333, 0.6667, 0.4059], ["C", 0.3333, 0.1667, 0.4059], ["C", 0.5, 0.5, 0.4059], ["C", 0.6667, 0.8333, 0.4059], ["C", 0.5, 1.0, 0.4059], ["C", 0.6667, 0.3333, 0.4059], ["C", 0.8333, 0.6667, 0.4059], ["C", 0.8333, 0.1667, 0.4059], ["Si", 1.0, 0.5, 0.3659], ["Si", 0.1667, 0.8333, 0.3659], ["Si", 0.0, 0.0, 0.3659], ["Si", 0.1667, 0.3333, 0.3659], ["Si", 0.3333, 0.6667, 0.3659], ["Si", 0.3333, 0.1667, 0.3659], ["Si", 0.5, 0.5, 0.3659], ["Si", 0.6667, 0.8333, 0.3659], ["Si", 0.5, 1.0, 0.3659], ["Si", 0.6667, 0.3333, 0.3659], ["Si", 0.8333, 0.6667, 0.3659], ["Si", 0.8333, 0.1667, 0.3659], ["C", 0.1667, 0.6667, 0.3526], ["C", 0.3333, 0.0, 0.3526], ["C", 0.1667, 0.1667, 0.3526], ["C", 0.3333, 0.5, 0.3526], ["C", 0.5, 0.8333, 0.3526], ["C", 0.5, 0.3333, 0.3526], ["C", 0.6667, 0.6667, 0.3526], ["C", 0.8333, 0.0, 0.3526], ["C", 0.6667, 0.1667, 0.3526], ["C", 0.8333, 0.5, 0.3526], ["C", 0.0, 0.8333, 0.3526], ["C", 0.0, 0.3333, 0.3526], ["H", 0.1667, 0.6667, 0.33], ["H", 0.3333, 0.0, 0.33], ["H", 0.1667, 0.1667, 0.33], ["H", 0.3333, 0.5, 0.33], ["H", 0.5, 0.8333, 0.33], ["H", 0.5, 0.3333, 0.33], ["H", 0.6667, 0.6667, 0.33], ["H", 0.8333, 0.0, 0.33], ["H", 0.6667, 0.1667, 0.33], ["H", 0.8333, 0.5, 0.33], ["H", 0.0, 0.8333, 0.33], ["H", 0.0, 0.3333, 0.33], ["Si", 0.0006, 0.4979, 0.9998], ["Si", 0.1675, 0.8347, 0.9991], ["Si", 0.997, 0.9992, 0.0008], ["Si", 0.1653, 0.3306, 0.999], ["Si", 0.3365, 0.6663, 0.999], ["Si", 0.3312, 0.1639, 0.9998], ["Si", 0.4977, 0.4942, 0.9982], ["Si", 0.6665, 0.8324, 0.9991], ["Si", 0.502, 0.0025, 0.999], ["Si", 0.6656, 0.3304, 0.0017], ["Si", 0.8357, 0.667, 0.999], ["Si", 0.8315, 0.1652, 0.0016], ["C", 0.1675, 0.6665, 0.0119], ["C", 0.3329, 0.9989, 0.013], ["C", 0.1653, 0.1652, 0.013], ["C", 0.3328, 0.4977, 0.0123], ["C", 0.5007, 0.8332, 0.0125], ["C", 0.4977, 0.3303, 0.0132], ["C", 0.6655, 0.664, 0.0119], ["C", 0.8313, 0.9982, 0.0135], ["C", 0.6667, 0.1654, 0.0144], ["C", 0.8346, 0.4998, 0.013], ["C", 0.0008, 0.8337, 0.013], ["C", 0.0001, 0.3322, 0.0132], ["Si", 0.167, 0.6669, 0.0525], ["Si", 0.3333, 0.9998, 0.0528], ["Si", 0.1667, 0.1667, 0.0529], ["Si", 0.3336, 0.4997, 0.0524], ["Si", 0.5003, 0.8333, 0.0525], ["Si", 0.4993, 0.3328, 0.053], ["Si", 0.6661, 0.666, 0.0523], ["Si", 0.8327, 0.9994, 0.0533], ["Si", 0.6664, 0.1661, 0.0535], ["Si", 0.834, 0.5003, 0.0529], ["Si", 0.0005, 0.8335, 0.0529], ["Si", 0.0003, 0.3335, 0.0531], ["C", 0.1667, 0.5, 0.0663], ["C", 0.3333, 0.8333, 0.0663], ["C", 0.1667, 1.0, 0.0663], ["C", 0.3333, 0.3333, 0.0663], ["C", 0.5, 0.6667, 0.0663], ["C", 0.5, 0.1667, 0.0663], ["C", 0.6667, 0.5, 0.0663], ["C", 0.8333, 0.8333, 0.0663], ["C", 0.6667, 1.0, 0.0663], ["C", 0.8333, 0.3333, 0.0663], ["C", 0.0, 0.6667, 0.0663], ["C", 0.0, 0.1667, 0.0663], ["Si", 0.1667, 0.5, 0.1063], ["Si", 0.3333, 0.8333, 0.1063], ["Si", 0.1667, 1.0, 0.1063], ["Si", 0.3333, 0.3333, 0.1063], ["Si", 0.5, 0.6667, 0.1063], ["Si", 0.5, 0.1667, 0.1063], ["Si", 0.6667, 0.5, 0.1063], ["Si", 0.8333, 0.8333, 0.1063], ["Si", 0.6667, 1.0, 0.1063], ["Si", 0.8333, 0.3333, 0.1063], ["Si", 0.0, 0.6667, 0.1063], ["Si", 0.0, 0.1667, 0.1063], ["C", 0.1667, 0.6667, 0.1196], ["C", 0.3333, 0.0, 0.1196], ["C", 0.1667, 0.1667, 0.1196], ["C", 0.3333, 0.5, 0.1196], ["C", 0.5, 0.8333, 0.1196], ["C", 0.5, 0.3333, 0.1196], ["C", 0.6667, 0.6667, 0.1196], ["C", 0.8333, 0.0, 0.1196], ["C", 0.6667, 0.1667, 0.1196], ["C", 0.8333, 0.5, 0.1196], ["C", 0.0, 0.8333, 0.1196], ["C", 0.0, 0.3333, 0.1196], ["Si", 0.1667, 0.6667, 0.1595], ["Si", 0.3333, 0.0, 0.1595], ["Si", 0.1667, 0.1667, 0.1595], ["Si", 0.3333, 0.5, 0.1595], ["Si", 0.5, 0.8333, 0.1595], ["Si", 0.5, 0.3333, 0.1595], ["Si", 0.6667, 0.6667, 0.1595], ["Si", 0.8333, 0.0, 0.1595], ["Si", 0.6667, 0.1667, 0.1595], ["Si", 0.8333, 0.5, 0.1595], ["Si", 0.0, 0.8333, 0.1595], ["Si", 0.0, 0.3333, 0.1595], ["C", 1.0, 0.5, 0.1726], ["C", 0.1667, 0.8333, 0.1726], ["C", 0.0, 0.0, 0.1726], ["C", 0.1667, 0.3333, 0.1726], ["C", 0.3333, 0.6667, 0.1726], ["C", 0.3333, 0.1667, 0.1726], ["C", 0.5, 0.5, 0.1726], ["C", 0.6667, 0.8333, 0.1726], ["C", 0.5, 1.0, 0.1726], ["C", 0.6667, 0.3333, 0.1726], ["C", 0.8333, 0.6667, 0.1726], ["C", 0.8333, 0.1667, 0.1726], ["Si", 1.0, 0.5, 0.2126], ["Si", 0.1667, 0.8333, 0.2126], ["Si", 0.0, 0.0, 0.2126], ["Si", 0.1667, 0.3333, 0.2126], ["Si", 0.3333, 0.6667, 0.2126], ["Si", 0.3333, 0.1667, 0.2126], ["Si", 0.5, 0.5, 0.2126], ["Si", 0.6667, 0.8333, 0.2126], ["Si", 0.5, 1.0, 0.2126], ["Si", 0.6667, 0.3333, 0.2126], ["Si", 0.8333, 0.6667, 0.2126], ["Si", 0.8333, 0.1667, 0.2126], ["C", 0.1667, 0.6667, 0.2259], ["C", 0.3333, 0.0, 0.2259], ["C", 0.1667, 0.1667, 0.2259], ["C", 0.3333, 0.5, 0.2259], ["C", 0.5, 0.8333, 0.2259], ["C", 0.5, 0.3333, 0.2259], ["C", 0.6667, 0.6667, 0.2259], ["C", 0.8333, 0.0, 0.2259], ["C", 0.6667, 0.1667, 0.2259], ["C", 0.8333, 0.5, 0.2259], ["C", 0.0, 0.8333, 0.2259], ["C", 0.0, 0.3333, 0.2259], ["H", 0.1667, 0.6667, 0.2485], ["H", 0.3333, 0.0, 0.2485], ["H", 0.1667, 0.1667, 0.2485], ["H", 0.3333, 0.5, 0.2485], ["H", 0.5, 0.8333, 0.2485], ["H", 0.5, 0.3333, 0.2485], ["H", 0.6667, 0.6667, 0.2485], ["H", 0.8333, 0.0, 0.2485], ["H", 0.6667, 0.1667, 0.2485], ["H", 0.8333, 0.5, 0.2485], ["H", 0.0, 0.8333, 0.2485], ["H", 0.0, 0.3333, 0.2485], ["In", 0.8234, 0.0116, 0.939], ["In", 0.0426, 0.1897, 0.8854], ["Ca", 0.6649, 0.6516, 0.9396], ["O", 0.3243, 0.1612, 0.9648], ["O", 0.9873, 0.0007, 0.9658], ["Ca", 0.1542, 0.6916, 0.6433], ["In", 0.0548, 0.898, 0.8741], ["O", 0.6302, 0.7885, 0.8338], ["Ca", 0.022, 0.8076, 0.7006], ["O", 0.8162, 0.9219, 0.7883], ["O", 0.0635, 0.5742, 0.8189], ["O", 0.1114, 0.0687, 0.7312], ["O", 0.777, 0.0318, 0.7372], ["O", 0.9798, 0.9969, 0.9089], ["In", 0.7377, 0.6867, 0.8148], ["O", 0.8835, 0.1394, 0.8521], ["O", 0.328, 0.6736, 0.6142], ["O", 0.6724, 0.8427, 0.6114], ["O", 0.0081, 0.2727, 0.6891], ["O", 0.2319, 0.9088, 0.6761], ["O", 0.3408, 0.6672, 0.9643], ["In", 0.209, 0.4872, 0.9382], ["O", 0.221, 0.8688, 0.85], ["O", 0.9481, 0.6157, 0.6732], ["O", 0.8244, 0.1576, 0.6135], ["O", 0.2008, 0.8747, 0.7753], ["O", 0.34, 0.1628, 0.6132], ["In", 0.1708, 0.0153, 0.6421], ["O", 0.8996, 0.2398, 0.9107], ["In", 0.7877, 0.4916, 0.6431], ["O", 0.2351, 0.9581, 0.9057], ["In", 0.2923, 0.0893, 0.7562], ["In", 0.6565, 0.4734, 0.7556], ["O", 0.7765, 0.5258, 0.7932], ["In", 0.8258, 0.8301, 0.6371], ["O", 0.1029, 0.6096, 0.7281], ["In", 0.1516, 0.0114, 0.9411], ["In", 0.4104, 0.9165, 0.6947], ["O", 0.5771, 0.6231, 0.8938], ["Ca", 0.0009, 0.6601, 0.9342], ["O", 0.2346, 0.3725, 0.8991], ["In", 0.2701, 0.2023, 0.824], ["O", 0.5501, 0.1892, 0.8951], ["O", 0.5144, 0.5306, 0.6118], ["Ca", 0.5648, 0.587, 0.6938], ["O", 0.755, 0.4591, 0.9197], ["Ca", 0.0062, 0.4997, 0.7699], ["O", 0.8016, 0.3619, 0.855], ["O", 0.4517, 0.305, 0.7641], ["O", 0.3654, 0.6566, 0.8584], ["Ca", 0.5056, 0.2949, 0.9359], ["O", 0.1582, 0.321, 0.9644], ["O", 0.4952, 0.9808, 0.6134], ["Ca", 0.8992, 0.416, 0.7012], ["Ca", 0.3691, 0.8551, 0.9358], ["Ca", 0.9754, 0.3342, 0.8228], ["O", 0.797, 0.3107, 0.6616], ["In", 0.1671, 0.2276, 0.6996], ["O", 0.974, 0.9456, 0.6704], ["In", 0.5054, 0.7977, 0.64], ["O", 0.6627, 0.3223, 0.9676], ["O", 0.7632, 0.3527, 0.7426], ["O", 0.2703, 0.2113, 0.6657], ["O", 0.5546, 0.6198, 0.7851], ["O", 0.8285, 0.1645, 0.9666], ["Ca", 0.1432, 0.6395, 0.8688], ["In", 0.7262, 0.1628, 0.8807], ["In", 0.9759, 0.0946, 0.7644], ["O", 0.1924, 0.3364, 0.6144], ["O", 0.166, 0.1186, 0.8613], ["In", 0.399, 0.0466, 0.8674], ["O", 0.6204, 0.497, 0.8448], ["In", 0.413, 0.3552, 0.6362], ["O", 0.7093, 0.6635, 0.7329], ["O", 0.4566, 0.7713, 0.7275], ["O", 0.9913, 0.499, 0.6154], ["In", 0.4007, 0.4777, 0.8697], ["O", 0.6628, 0.7857, 0.6674], ["O", 0.3345, 0.7001, 0.6735], ["O", 0.0032, 0.4914, 0.9642], ["O", 0.5549, 0.9229, 0.7814], ["O", 0.8329, 0.666, 0.614], ["O", 0.847, 0.6727, 0.9649], ["In", 0.648, 0.8051, 0.756], ["O", 0.6527, 0.3283, 0.6129], ["In", 0.7039, 0.0032, 0.8181], ["O", 0.5062, 0.0119, 0.9653], ["In", 0.8215, 0.3264, 0.9427], ["O", 0.1678, 0.8402, 0.9637], ["In", 0.098, 0.7807, 0.8133], ["O", 0.4957, 0.4803, 0.9637], ["O", 0.1624, 0.8516, 0.614], ["In", 0.2634, 0.5841, 0.7108], ["In", 0.6605, 0.339, 0.8209], ["O", 0.593, 0.449, 0.6642], ["O", 0.4381, 0.0258, 0.7364], ["O", 0.0398, 0.3074, 0.7752], ["O", 0.3217, 0.4312, 0.7184], ["Ca", 0.8026, 0.02, 0.6886], ["In", 0.4109, 0.6456, 0.815], ["O", 0.447, 0.1779, 0.8298], ["In", 0.3498, 0.8158, 0.7613], ["O", 0.9999, 0.9995, 0.6134], ["Ca", 0.0078, 0.3165, 0.6392], ["O", 0.5671, 0.993, 0.8538], ["O", 0.9589, 0.6851, 0.8865], ["In", 0.7559, 0.5093, 0.8782], ["O", 0.5886, 0.9973, 0.6691], ["O", 0.2827, 0.6147, 0.7798], ["O", 0.1878, 0.6319, 0.9137], ["O", 0.1749, 0.1413, 0.7859], ["O", 0.3038, 0.4128, 0.8281], ["O", 0.6765, 0.836, 0.9642], ["Ca", 0.2994, 0.4059, 0.7691], ["O", 0.6569, 0.9561, 0.9077], ["In", 0.649, 0.154, 0.6357], ["In", 0.6656, 0.1347, 0.7569], ["In", 0.5744, 0.809, 0.8757], ["O", 0.7421, 0.2091, 0.7998], ["O", 0.942, 0.8102, 0.8325]]}, "definitions": "The barrier for holes is the channel's valence edge less the insulator's, and that for electrons is the insulator's conduction edge less the channel's. By our own rule, the glass's valence edge passes over one filled level for every 20 anions, which in oxides usually puts it 0.2 to 0.7 eV under the highest, and with nitrogen can put it further. Its conduction edge passes over up to as many empty levels that are spread over fewer than ten atoms.", "notes_on_the_results": {"why_null": "Most of this design's stacks have no gap, so charge can cross their interfaces and pin the line-up. The mean barriers are left null, as are those of each stack with no gap."}, "run_times": ["r²SCAN and HSE06 on the channel's crystal (8 atoms): 8 s on 16 vCPUs (Intel Xeon).", "melt, quench and vibrations of the glass with PET-MAD, 6 runs (115 atoms): 1,705 to 2,673 s each on 4 vCPUs (AMD EPYC).", "r²SCAN relaxation of the glass in the DFT code, 6 runs (115 atoms): 156 to 568 s each on 16 vCPUs (Intel Xeon).", "levels of the glass in the DFT code, once with HSE06 and twice with dielectric-dependent PBE0, 6 runs (115 atoms): 497 to 1,709 s each on 16 vCPUs (Intel Xeon).", "melt and quench of the insulator on the channel with PET-MAD, 10 runs (288 atoms): 1,103 to 1,946 s each on 16 vCPUs (AMD EPYC).", "r²SCAN relaxation of the stack in the DFT code, 10 runs (384 atoms): 198 to 537 s each on 16 vCPUs (AMD EPYC, Intel Xeon)."]}